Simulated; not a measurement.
{"formula": "TiPtGe", "space_group": "F-43m", "property": "surface energy and band edges", "of": {"face": "(1 1 1)", "terminations": ["Ge, with Pt at 0.86 Å beneath it as cut", "Ti, with Pt at 0.86 Å beneath it as cut"]}, "method": {"name": "r²SCAN on a slab, with HSE06 for the band edges that are marked so", "program": "dft", "known_error": "In our tests on ten faces, ionisation energies were on average 0.4 eV off in HSE06 and 0.8 in r²SCAN, and up to 1.1 and 1.7 too low (MgO), and seven faces' affinities 0.3 and 0.4 eV off on average, and up to 0.9 and 1.2; the surface energy is untested."}, "notes": ["The band edges are the crystal's own, and leave out the face's states in the gap, which either side may hold.", "The cut breaks 19.6 Ti–Ge (2.97 Å), 6.5 Pt–Ge (2.58 Å) and 6.5 Ti–Pt (2.58 Å) bonds per nm², for the two new faces together.", "The slab's two sides differ, so its energy and stress are their means, and any pair of numbers is in the order of the terminations.", "The slab is bare and stoichiometric. A learned potential (PET-OMat) chose its cut and starting positions, from which r²SCAN relaxed it, with its middle held. A reconstruction may have been missed.", "The remaining notes are on the crystal's structure and ground state.", "In an intermetallic compound, boride, carbide or silicide of a transition metal, the gap in r²SCAN can be too wide as well as too narrow.", "With spin–orbit coupling a gap in r²SCAN is usually too narrow, so it needn't be nearer the real one than the gap without."], "values": {"mean_surface_energy_J_per_m2": 1.77, "ionisation_energy_eV": [5.11, 3.86], "electron_affinity_eV": [4.02, 2.77], "ionisation_energy_hse06_eV": [5.22, 4.17], "electron_affinity_hse06_eV": [3.59, 2.54], "empty_surface_states_below_conduction_bottom_eV": 0.4, "mean_tensile_surface_stress_averaged_over_directions_N_per_m": -0.4, "outer_atoms_move_out_from_slab_middle_A": [{"Ge": -0.31}, {"Ti": -0.15}]}, "structure": {"cell": {"a": 5.948}, "sites": [["Ti", "4a", 0, 0, 0], ["Pt", "4c", 0.25, 0.25, 0.25], ["Ge", "4b", 0.5, 0.5, 0.5]], "relaxed_in": "r²SCAN", "starting_structure": "a calculated one from the Materials Project", "slab": {"atoms": 21, "thickness_A": 24.0, "surface_cell": {"a": 4.21, "b": 4.21, "gamma": 120.0}}}, "ground_state": {"method": "r²SCAN", "program": "dft", "energy_above_hull_meV_per_atom": 0, "magnetic_order": "none"}, "notes_on_the_results": {"notes": ["The values leave out spin–orbit coupling, which takes the crystal's gap from 1.09 to 0.96 eV, and can move both band edges."]}, "run_times": {"this_property": ["The learned potential PET-OMat, first guess at the structure, which DFT may not use (3 atoms): 10 s on 4 vCPUs (AMD EPYC).", "The learned potential PET-OMat, screening and relaxations of candidate slabs, 3 runs (at most 128 atoms): from 31 s (1 face) to 95 s (7 faces) on 16 vCPUs (AMD EPYC), summing to 2.8 min.", "r²SCAN single point, 17 runs: from 8 s (3 atoms, 175 k-points) to 98 s (6 atoms, 2,200 k-points) on 4 vCPUs (Intel Xeon), summing to 9.8 min.", "r²SCAN single point, 4 runs (cell with vacuum): from 14 s (30 atoms, 35 k-points) to 1.8 min (42 atoms, 100 k-points) on 16 vCPUs, summing to 4.2 min.", "r²SCAN relaxation in a fixed cell, 3 runs (cell with vacuum): from 25 s (15 atoms, 16 k-points, 4 steps) to 58 s (21 atoms, 12 k-points, 7 steps) on 4 vCPUs (Intel Xeon), summing to 2.1 min.", "r²SCAN relaxation in a fixed cell, 7 runs (cell with vacuum): from 13 s (30 atoms, 9 k-points, 5 steps) to 95 s (42 atoms, 49 k-points, 3 steps) on 16 vCPUs (Intel Xeon), summing to 4.8 min.", "r²SCAN single point with band energies, 4 runs (cell with vacuum): from 19 s (21 atoms, 49 k-points, bands at 16 k-points) to 1.9 min (42 atoms, 100 k-points, bands at 28 k-points) on 16 vCPUs (Intel Xeon), summing to 5.5 min.", "r²SCAN single point with band energies, 2 runs (3 atoms, bands at 1 k-point): 5 s (5×5×5 k-mesh) and 6 s (7×7×7 k-mesh) on 4 vCPUs (Intel Xeon).", "HSE06 single point with band energies (3 atoms, 7×7×7 k-mesh, bands at 3 k-points): 14 s on 16 vCPUs (AMD EPYC).", "HSE06 single point, 4 runs (cell with vacuum): from 48 s (15 atoms, 25 k-points) to 3.4 min (30 atoms, 16 k-points) on 16 vCPUs (Intel Xeon), summing to 6.9 min.", "Together these used 7.3 vCPU-hours.", "These runs were for 4 cuts of its faces together."]}}